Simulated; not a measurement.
{"defect": "a vacancy of O", "place": "9.6 Å from the electrode's outer plane at interface 1, in the monoclinic HfO₂", "stack": "monoclinic HfO₂(010) between TiN(001) electrodes with 3.7 more O per nm²", "series": ["A vacancy of O (4-fold in the interior), in a stack of monoclinic HfO₂(010) between TiN(001) electrodes with 3.7 more O per nm², by its depth"], "model": "The clean cell has 296 atoms and an area of 107 Å², with sides of 10.6 and 10.7 Å. It repeats the electrode and the oxide with no vacuum, so it's a shorted capacitor with two interfaces, whose outer planes of metal are 21.8 Å apart. The electrode is 5 atomic planes of rock-salt TiN(001). It's strained by +2.5% and −3.0% in the plane, to fit the oxide, which has r²SCAN's lattice. The oxide has 4 O atoms beyond its formula for each interface. From interface 1 to 2, its planes of 8 cations have 12, 16, 16, 16, 16, 16, 16 and 12 O atoms before, between and after them. The learned potential PET-MAD annealed its faces from 2200 K, with springs that kept the electrode whole and the layers from mixing. r²SCAN took the lowest of 3 such stacks, tried 14 local disturbances on it (none of the last round lowered it by over 0.06 eV), and relaxed its atoms and period. It is one model, and a real interface has many structures. ", "method": "Plane-wave PAW DFT, with waves that fade out about a cutoff of 510 eV and end at 561, a shifted 2×2×1 k-mesh and 0.2 eV of Gaussian smearing, extrapolated to none. The meta-GGA r²SCAN and the screened hybrid HSE06 each relaxed all the atoms, and the meta-GGA LAK is a single point on r²SCAN's structures. Each functional's last run had a search for lower electronic states, and a free spin unless a note says otherwise. A hybrid gives the oxide the widest gap of these, and is the least suited to the metal. The learned potential PET-MAD relaxed 11 starts at this site. r²SCAN relaxed 2 of the resulting forms and the unrelaxed site, and then the lowest with its ions moved as for a higher and a lower charge. HSE06 began from r²SCAN's lowest, from any near rival of another charge, from the unrelaxed site, and with those moves if a level lay near the Fermi level. Before r²SCAN's lowest form was chosen, another learned potential relaxed 64 distortions of the best so far, which gave no new form to try. The lattice is the clean stack's. Every formation energy includes r²SCAN's step to a 4×4×1 mesh, which is −0.02 eV. The oxide's band edges are its bulk's in the same functional, lined up by the potential at its inner atoms. The cell is neutral, so any charge on the defect comes from the electrodes, whose Fermi level sets it. Every value is for this cell's 9.4 × 10¹³ defects per cm², with no correction to a lone defect. Inside the oxide that density favours smaller charges, lowers a positive defect's levels and raises a negative one's. No value has vibrations or temperature.", "known_errors": "Against 10 measured barriers for electrons, in stacks with stoichiometric interfaces, HSE06 was 1.34 eV off on average (42% of their size), mostly too low. That failed our check, as it did no better between like cases than predicting no change. Against 8 measured barriers for electrons, in stacks with oxidised interfaces, HSE06 was 0.80 eV off on average (25% of their size), mostly too low. That failed our check, as it did no better between like cases than predicting no change. A defect's shift of the barrier had the measured sign in 9 of 9 cases in HSE06, as a median over sites, though 7 of those medians were under 0.1 eV. No formation energy or size of a shift was checked. Where this model's barriers differ from a real gate's, a defect inside the oxide can take another charge there, and its energy differs by about its charge times that. In r²SCAN, doubling the cell's area (at one k-point) lowered the formation energies of charged defects inside the oxide by 0.07 to 0.21 eV in HfO₂ (four cases, averaging 3.5% of their mean size) and by 0.4 to 0.5 eV in SiO₂ (three, 23%). It moved two in amorphous Al₂O₃ by −0.1 and +0.7 eV, the second of which had rebuilt the small cell's glass, and two at an interface by up to 0.06 eV. A harder search, from other random starts, agreed within 0.02 eV in 22 of 23 sampled cases, and lowered one O vacancy in a glass by 1.4 eV (23%). Both used only PET-MAD. Further starts from another learned potential lowered 5 of 50 cases by over 0.1 eV, by a median of 0.4 eV (19%) and up to 4.8, and the method says whether this case had those. No search annealed, so a lower form can still be missed, above all in a glass.", "notes": ["In r²SCAN the bonding also changed over 5 Å from the defect (N21–Hf278, N116–Hf130, Hf130–O149 and O258–Hf278), which is particular to this model, and the bands' shifts include that dipole.", "In LAK charge +1 is only 0.03 eV higher, and may well be the lower for a lone defect.", "In r²SCAN charge +2 is only 0.23 eV higher, and may well be the lower for a lone defect.", "In r²SCAN charge 0 is only 0.09 eV higher."], "conventions": "A formation energy exchanges atoms with O₂ molecules. Edges and peaks count from the Fermi level, and the near atoms' places from the defect, with z rising through the oxide from interface 1 to 2. The barrier runs from the Fermi level to the oxide's conduction edge, and HSE06's is for its own relaxed stack. The bands' shift fades towards a far electrode because the two are shorted. A peak is one in the density of Kohn–Sham states on the oxide's atoms near the defect, between −5 and +2.8 eV, and isn't a charge transition level. An orbital of both spins that lay wholly on those atoms would count as two states. The defect's charge state counts from the clean site, and is inferred from the count of electrons, the spin and the electrode's gain of Bader electrons, where those agree. Other charge states are given if they were found within 0.7 eV in r²SCAN, or 0.35 in HSE06. The electrode's gain is a tenth to four fifths of the charge, since the oxide's polarisation offsets part of it, and its outer layer can take part. The energy of moving this site's O atom elsewhere is the vacancy's formation energy plus that of the O in its new place, in a separate cell with r²SCAN's structure, so the two don't interact. A negative scavenging energy means that the electrode's interior would take it. An O that is added at the interface often takes another's site and pushes that one along it or into the oxide, so its energy depends on this model's structure.", "the_site_in_the_clean_stack_in_r²SCAN": [{"atom": "O194", "bonds_angstrom": ["Hf 2.13", "Hf 2.15", "Hf 2.24", "Hf 2.27"], "bader_charge": -1.39}], "formation_energy_eV": {"HSE06": 6.43, "LAK": 6.66, "r²SCAN": 6.64}, "inferred_charge_state": {"HSE06": "0", "LAK": "0", "r²SCAN": "+1"}, "other_charge_states_found_eV_higher": {"HSE06": {"+1": 0.18}, "LAK": {"+2": 0.54, "+1": 0.03}, "r²SCAN": {"+2": 0.23, "0": 0.09}}, "scavenging_energies_eV": {"on an inner site of the electrode's N, which is pushed towards the interface or into it": {"HSE06": 7.46, "LAK": 7.93, "r²SCAN": 7.56}, "in a vacancy of N that the electrode already has": {"HSE06": 2.63, "LAK": 2.47, "r²SCAN": 2.29}}, "moving_its_O_to_the_nearer_interface_eV": {"HSE06": 4.28, "LAK": 4.38, "r²SCAN": 4.32}, "electron_barrier_of_the_clean_interface_eV": {"HSE06": 1.87, "LAK": 1.81, "r²SCAN": 1.71}, "agreement_of_the_functionals": {"formation_energy": "the same sign in all, with a spread of 0.23 eV, or 3% of its mean size"}, "relaxed_structure": {"HSE06": {"bonds_angstrom": {"Hf206": {"O222": 2.04, "O198": 2.06, "O210": 2.14, "O220": 2.16, "O216": 2.2, "O190": 2.23}, "Hf184": {"O199": 2.03, "O176": 2.1, "O188": 2.11, "O172": 2.14, "O190": 2.22, "O168": 2.23}, "Hf204": {"O188": 2.02, "O212": 2.06, "O216": 2.11, "O189": 2.14, "O200": 2.15, "O219": 2.28}, "Hf178": {"O161": 2.02, "O186": 2.05, "O168": 2.11, "O189": 2.13, "O174": 2.14, "O171": 2.26}}, "distances_across_the_vacancy_angstrom": {"Hf184–Hf204": {"now": 3.38, "clean": 3.4}, "Hf206–Hf184": {"now": 3.4, "clean": 3.44}, "Hf204–Hf178": {"now": 3.47, "clean": 3.46}, "Hf184–Hf178": {"now": 3.49, "clean": 3.48}, "Hf206–Hf204": {"now": 3.53, "clean": 3.55}, "Hf206–Hf178": {"now": 4.04, "clean": 4.03}}, "largest_move_of_a_host_atom_angstrom": {"within 5 Å": 0.06, "beyond": 0.02}, "near_atoms_angstrom": {"Hf206": [-1.27, -0.85, 1.47], "Hf184": [-1.21, 1.38, -1.09], "Hf204": [1.42, 1.39, 1.03], "Hf178": [1.39, -0.91, -1.57], "O216": [0.16, 0.49, 2.47], "O188": [0.48, 2.44, -0.41], "O189": [2.6, 0.0, -0.07], "O190": [-2.62, 0.01, -0.07], "O168": [0.18, 0.49, -2.6], "O198": [-1.32, -2.57, 0.32], "O186": [1.3, -2.58, -0.4], "O174": [-0.3, -1.97, -2.33], "O199": [-2.16, 2.46, 0.33], "O222": [-0.31, -1.94, 2.91], "O172": [-2.47, 0.52, -2.6], "O220": [-2.49, 0.51, 2.61], "O209": [2.33, -1.96, 2.18], "O219": [2.8, 0.49, 2.6], "O171": [2.82, 0.5, -2.61], "O200": [3.14, 2.46, 0.32], "O176": [-1.12, 3.09, -2.31], "O212": [1.47, 3.12, 2.16], "O210": [-2.98, -1.93, 2.17], "O161": [2.36, -2.02, -2.95]}}, "r²SCAN": {"bonds_angstrom": {"Hf206": {"O222": 2.02, "O198": 2.05, "O210": 2.06, "O220": 2.14, "O216": 2.19, "O190": 2.22}, "Hf184": {"O199": 2.02, "O176": 2.03, "O188": 2.1, "O172": 2.1, "O168": 2.22, "O190": 2.24}, "Hf204": {"O212": 2.01, "O188": 2.02, "O216": 2.1, "O200": 2.11, "O189": 2.14, "O219": 2.22}, "Hf178": {"O161": 1.95, "O186": 2.04, "O168": 2.11, "O174": 2.13, "O189": 2.14, "O171": 2.23}}, "distances_across_the_vacancy_angstrom": {"Hf184–Hf204": {"now": 3.53, "clean": 3.4}, "Hf206–Hf184": {"now": 3.56, "clean": 3.44}, "Hf204–Hf178": {"now": 3.61, "clean": 3.45}, "Hf184–Hf178": {"now": 3.62, "clean": 3.48}, "Hf206–Hf204": {"now": 3.7, "clean": 3.55}, "Hf206–Hf178": {"now": 4.18, "clean": 4.03}}, "new_bonds_between_host_atoms_angstrom": {"N21–Hf278": 2.64, "N116–Hf130": 2.62}, "broken_bonds_angstrom": {"Hf130–O149": 3.07, "O258–Hf278": 3.09}, "largest_move_of_a_host_atom_angstrom": {"within 5 Å": 0.17, "beyond": 0.36}}, "r²SCAN's other form, which is the lowest in LAK": {"bonds_angstrom": {"Hf206": {"O222": 2.04, "O198": 2.06, "O210": 2.14, "O220": 2.16, "O216": 2.19, "O190": 2.22}, "Hf184": {"O199": 2.03, "O176": 2.1, "O188": 2.11, "O172": 2.14, "O190": 2.22, "O168": 2.23}, "Hf204": {"O188": 2.01, "O212": 2.06, "O216": 2.11, "O189": 2.14, "O200": 2.15, "O219": 2.27}, "Hf178": {"O161": 2.01, "O186": 2.05, "O168": 2.11, "O189": 2.12, "O174": 2.14, "O171": 2.26}}, "distances_across_the_vacancy_angstrom": {"Hf184–Hf204": {"now": 3.37, "clean": 3.4}, "Hf206–Hf184": {"now": 3.4, "clean": 3.44}, "Hf204–Hf178": {"now": 3.47, "clean": 3.45}, "Hf184–Hf178": {"now": 3.5, "clean": 3.48}, "Hf206–Hf204": {"now": 3.52, "clean": 3.55}, "Hf206–Hf178": {"now": 4.03, "clean": 4.03}}, "largest_move_of_a_host_atom_angstrom": {"within 5 Å": 0.06, "beyond": 0.03}}}, "other_minima_without_the_electronic_search": {"HSE06": [{"eV_higher": 0.18, "spin_in_the_oxide_muB": 1.0}, {"eV_higher": 0.49}], "r²SCAN": [{"eV_higher": 0.09}, {"eV_higher": 0.23}]}, "electrons": {"HSE06": {"oxide_edges_nearest_the_defect_in_the_clean_stack_eV": {"valence": -3.81, "conduction": 1.87}, "those_edges_as_the_layer_of_defects_shifts_them_eV": {"valence": -3.8, "conduction": 1.88}, "peaks_that_it_adds_in_that_gap": [{"eV": -0.82, "state": "filled", "states_on_the_near_atoms": 1.8, "mostly_on": ["Hf184", "Hf206", "Hf204", "Hf178"]}], "bader_electrons_gained_by_the_electrode": 0.0, "bader_charges": {"Hf206": 2.5, "Hf184": 2.07, "Hf204": 2.57, "Hf178": 2.63}, "their_changes_from_the_clean_stack": {"Hf206": -0.27, "Hf184": -0.7, "Hf204": -0.2, "Hf178": -0.13}, "spin_on_the_near_atoms_muB": 0.0, "shift_of_the_oxide's_bands_eV_by_distance_from_that_interface": {"4 Å": 0.0, "7 Å": 0.01, "12 Å": 0.01, "15 Å": 0.0, "18 Å": 0.0}}, "LAK": {"oxide_edges_nearest_the_defect_in_the_clean_stack_eV": {"valence": -2.99, "conduction": 1.81}, "those_edges_as_the_layer_of_defects_shifts_them_eV": {"valence": -2.97, "conduction": 1.84}, "peaks_that_it_adds_in_that_gap": [{"eV": -0.44, "state": "filled", "states_on_the_near_atoms": 1.8, "mostly_on": ["Hf184", "Hf206", "Hf204", "Hf178"]}], "bader_electrons_gained_by_the_electrode": 0.0, "bader_charges": {"Hf206": 2.51, "Hf184": 2.03, "Hf204": 2.59, "Hf178": 2.65}, "their_changes_from_the_clean_stack": {"Hf206": -0.27, "Hf184": -0.75, "Hf204": -0.19, "Hf178": -0.13}, "spin_on_the_near_atoms_muB": 0.0, "shift_of_the_oxide's_bands_eV_by_distance_from_that_interface": {"4 Å": 0.01, "7 Å": 0.02, "12 Å": 0.03, "15 Å": 0.02, "18 Å": 0.01}}, "r²SCAN": {"oxide_edges_nearest_the_defect_in_the_clean_stack_eV": {"valence": -2.87, "conduction": 1.71}, "those_edges_as_the_layer_of_defects_shifts_them_eV": {"valence": -3.07, "conduction": 1.51}, "peaks_that_it_adds_in_that_gap": [{"eV": -0.91, "state": "filled", "states_on_the_near_atoms": 0.9, "mostly_on": ["Hf184", "Hf206", "Hf178"]}, {"eV": 0.53, "state": "empty", "states_on_the_near_atoms": 0.9, "mostly_on": ["Hf184", "Hf206", "Hf204", "Hf178"]}], "bader_electrons_gained_by_the_electrode": 0.57, "bader_charges": {"Hf206": 2.55, "Hf184": 2.38, "Hf204": 2.65, "Hf178": 2.62}, "their_changes_from_the_clean_stack": {"Hf206": -0.18, "Hf184": -0.35, "Hf204": -0.08, "Hf178": -0.1}, "spin_on_the_near_atoms_muB": 0.89, "shift_of_the_oxide's_bands_eV_by_distance_from_that_interface": {"4 Å": -0.05, "7 Å": -0.17, "12 Å": -0.19, "15 Å": -0.11, "18 Å": -0.02}}}, "run_times": ["search of the defect's forms with the learned potential PET-MAD, 5 runs (295 to 297 atoms): 111 to 661 s each on 16 vCPUs (AMD EPYC).", "relaxation with r²SCAN, 20 runs (295 to 297 atoms): 136 to 667 s each on 16 vCPUs (AMD EPYC).", "single point with r²SCAN, 13 runs (295 to 297 atoms): 256 to 1,472 s each on 32 vCPUs (AMD EPYC).", "relaxation with r²SCAN, 2 runs (295 atoms): 65 to 77 s each on one H200.", "relaxation with r²SCAN, 3 runs (295 atoms): 390 to 1,407 s each on 32 vCPUs (AMD EPYC).", "relaxations with a learned potential, and not DFT, 5 runs (295 to 297 atoms): 9 to 16 s each on one shared H100.", "single point with r²SCAN (295 atoms): 89 s on one H200.", "single point with HSE06, 2 runs (296 atoms): 221 to 417 s each on one H100.", "relaxation with HSE06, 2 runs (295 to 296 atoms): 43 to 86 s each on one H100.", "single point with HSE06, 6 runs (295 to 297 atoms): 181 to 423 s each on one H200.", "relaxation with HSE06, 5 runs (295 atoms): 48 to 114 s each on one H200.", "single point with LAK, 8 runs (295 to 297 atoms): 642 to 1,613 s each on 32 vCPUs (AMD EPYC).", "survey of an interstitial's places with the learned potential PET-MAD, 2 runs (297 atoms): 100 to 239 s each on 16 vCPUs (AMD EPYC).", "single point with PBEsol, 5 runs (295 to 297 atoms): 467 to 866 s each on 32 vCPUs (AMD EPYC)."]}